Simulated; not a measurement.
{"formula": "Ti3RhN", "space_group": "Cmcm", "property": "electric field gradients and quadrupole couplings", "method": {"name": "r²SCAN", "program": "dft", "known_error": "In our tests on 74 crystals, 83 quadrupole couplings of various elements lay typically 10% from the measured ones, and within 25% four times in five, though small ones can be far off."}, "notes": ["The gradients are for atoms at rest. Vzz is the tensor's principal value of largest size. A coupling is the size of eQVzz/h, for the isotope's tabulated quadrupole moment Q (Stone, IAEA, INDC(NDS)-0833, 2021). A site's number counts its element's sites in the structure's order."], "caution": "Some of these results are doubtful; see the notes after them.", "values": {"sites": {"Ti1": {"Vzz_1e21_V_per_m2": 3.59, "asymmetry": 0.7, "isotope": "49Ti", "quadrupole_coupling_size_MHz": 21.4, "highest_NQR_line_MHz": 4.36}, "Ti2": {"Vzz_1e21_V_per_m2": 3.13, "asymmetry": 0.71, "isotope": "49Ti", "quadrupole_coupling_size_MHz": 18.7, "highest_NQR_line_MHz": 3.79}, "Rh": {"Vzz_1e21_V_per_m2": -5.85, "asymmetry": 0.57}, "N": {"Vzz_1e21_V_per_m2": 0.34, "asymmetry": 0.84, "Vzz_axis": "at 70° to its shortest bond (to Ti)", "isotope": "14N", "quadrupole_coupling_size_MHz": 0.168, "highest_NQR_line_MHz": 0.162}}}, "structure": {"cell": {"a": 2.981, "b": 10.951, "c": 8.192}, "sites": [["Ti", "4c", 0, 0.0487, 0.25], ["Ti", "8f", 0, 0.3745, 0.0544], ["Rh", "4c", 0, 0.7446, 0.25], ["N", "4a", 0, 0, 0]], "relaxed_in": "r²SCAN", "starting_structure": "a calculated one from the Alexandria database"}, "ground_state": {"method": "r²SCAN", "program": "dft", "energy_above_hull_meV_per_atom": 0, "magnetic_order": "none"}, "notes_on_the_results": {"notes": ["By Löwdin's projections, N's p orbital along the axis of Vzz holds 1.42 electrons, and the two across it 1.43 each on average. These counts move charge from anions to cations, so they compare only between sites with like neighbours, and to about 0.03 electron. In our tests an imbalance of under 0.2 electron followed the gradient poorly.", "At Ti1, Ti2 and Rh, a coarser mesh of k-points may change the gradient by up to a quarter, or by 0.04 × 10²¹ V/m² where it is small.", "Where the asymmetry is near 1, Vzz's sign and axis say little."]}, "run_times": {"this_property": ["r²SCAN single point with electric field gradients, 2 runs (10 atoms): 15 s (1,470 k-points) and 28 s (2,916 k-points) on 16 vCPUs (AMD EPYC).", "r²SCAN single point (10 atoms, 648 k-points): 33 s on 4 vCPUs (AMD EPYC).", "Together these used 14 vCPU-minutes."]}}